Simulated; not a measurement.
{"formula": "VCo3", "space_group": "Pm-3m", "property": "electron–phonon coupling and superconductivity", "method": {"name": "An attempt at harmonic phonons and their coupling to the electrons by linear response in r²SCAN, without spin–orbit coupling, and then at the isotropic Eliashberg equations, with an assumed μ* of 0.13, the conventional value (arXiv:cond-mat/9604124), which we take at the phonons' root mean square energy", "program": "dft", "known_error": "In our tests on 39 superconductors it gave 0.3 to 5.5 times the measured transition temperature, and typically 1.3 times, on 20 its λ was typically 1.5 times the value inferred from experiment, and a few metals that hardly superconduct, or don't, got transitions of up to 12 K."}, "notes": ["The remaining notes are on the crystal's structure and ground state.", "r²SCAN puts the magnetic metals Cr, Fe and Co too low in energy beside many of their compounds, so one that has been made can seem unstable, most of all where that element is among its competing phases.", "r²SCAN can give a metal moments that are too large, or that the real one lacks, and can choose the wrong order."], "caution": "Some of these results are doubtful; see the notes after them.", "structure": {"cell": {"a": 3.512}, "sites": [["V", "1a", 0, 0, 0], ["Co", "3c", 0, 0.5, 0.5]], "relaxed_in": "r²SCAN", "starting_structure": "a calculated one from the Open Quantum Materials Database"}, "values": {"electron_phonon_coupling_lambda": null, "superconducting_temperature_K": null}, "ground_state": {"method": "r²SCAN", "program": "dft", "energy_above_hull_meV_per_atom": 42, "magnetic_order": "ferrimagnetic"}, "notes_on_the_results": {"notes": ["No value is given. The ground state has moments, which a run in PBEsol didn't keep, and this calculation is of the crystal without them.", "The run's numbers follow all the same. They may be far off.", "The DFT code relaxed the crystal again in r²SCAN, where its volume is 3.0% smaller. Linear response gave its harmonic phonons and their coupling to the electrons, on a mesh that stands for a supercell 12 Å wide. The electrons' smearing of 0.4 eV, with which the phonons were calculated, can hide a weak charge-density wave. For the sums over the Fermi surface, the phonons and their coupling were interpolated onto a much denser mesh.", "Coupling: λ = 0.19, with 0.57 states per eV per atom at r²SCAN's Fermi level. The density of states is averaged over much less than 0.1 eV, and a mean over that range differs from it. The phonons that couple have a logarithmic mean of 29.0 meV and a root mean square of 30.2 meV, so λ⟨ω²⟩ = 176 meV². That product goes inversely as the mass of the atoms that move, so it weighs light atoms most, and compares the strength of scattering only between crystals of like masses. The highest phonon is 42.4 meV.", "Phonons under 30.3 meV give half of λ. By wavevector, the 42% of the zone that couples most strongly gives half. The three lowest of the 12 branches give 20%. By the atoms that move, V gives 0.05 and Co gives 0.15.", "Transition: the isotropic Eliashberg equations give none down to 0.1 K with an assumed repulsion of μ* = 0.13, or even 0.10.", "The coupling makes the electrons 1 + λ = 1.19 times as heavy, and with that their heat capacity over the temperature is γ = 6.38 mJ/(mol K²) per formula unit. The bands alone give a plasma energy of E = 4.4 eV and a Fermi speed of v = 0.37 × 10⁶ m/s, in the mean over directions. With no isotropic transition, no gap, penetration depth or coherence length is given.", "With an eighth of the points on the mesh for the Fermi surface, λ comes out within 1%. The full mesh's density of states is within 3% of the converged one. The phonons' own mesh wasn't refined.", "The remaining notes are on the crystal's structure and ground state.", "Another structure of this formula, one from the Materials Project in space group P6_3/mmc, lies 7 meV per atom below the crystal."]}, "run_times": {"this_property": ["r²SCAN single point (4 atoms, 256 k-points): 5 s on 4 vCPUs (AMD EPYC).", "r²SCAN relaxation, 2 runs (4 atoms): 9 s (864 k-points, 6 steps) and 10 s (5,324 k-points, 4 steps) on 4 vCPUs (AMD EPYC).", "r²SCAN DFPT electron–phonon coupling with its ground state, Boltzmann resistivity and Eliashberg equations (4 atoms, 864 k-points, 32-point q-mesh, 16,384-point fine k- and q-mesh): 8.6 min on 16 vCPUs (AMD EPYC).", "Together these used 2.3 vCPU-hours."]}}